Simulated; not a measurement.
{"formula": "YCoNi", "space_group": "Imma", "property": "plasma frequency and Fermi velocity", "method": {"name": "r²SCAN", "program": "The DFT code and BoltzTraP2 26.3.1", "known_error": "In our tests on 28 metals, its plasma frequencies missed the measured ones by 13% in the median and were mostly too high, most of all in the magnets Fe and FeSn, at 1.7 and 2.6 times the measured."}, "notes": ["BoltzTraP2 interpolated the bands from 2426 irreducible k-points. The sums over the Fermi surface are at 300 K, without spin–orbit coupling, averaged over magnetic domains. The plasma frequency is Drude's, unscreened. All electrons are taken to have one mean free path λ, which isn't calculated. Correlations that make electrons heavier are left out.", "These are the figures of the magnetic order that is given, and can change much with that order.", "The remaining notes are on the crystal's structure and ground state.", "r²SCAN puts the magnetic metals Cr, Fe and Co too low in energy beside many of their compounds, so one that has been made can seem unstable, most of all where that element is among its competing phases.", "r²SCAN can give a metal moments that are too large, or that the real one lacks, and can choose the wrong order."], "caution": "The crystal's structure or ground state is in some doubt; see the notes after the results.", "structure": {"cell": {"a": 4.876, "b": 5.143, "c": 7.337}, "sites": [["Y", "4e", 0, 0.25, 0.6199], ["Co", "4c", 0.25, 0.25, 0.25], ["Ni", "4a", 0, 0, 0]], "relaxed_in": "r²SCAN", "starting_structure": "a calculated one from the Materials Project"}, "values": {"plasma_frequency_eV": 2.27, "rms_fermi_velocity_1e5_m_per_s": 2.11, "resistivity_times_mean_free_path_1e-16_ohm_m2": 21.7, "lowest_plasma_frequency_eV": 2.16, "highest_plasma_frequency_eV": 2.34, "resistivity_times_mean_free_path_along_best_axis_1e-16_ohm_m2": 21.3, "resistivity_times_mean_free_path_along_worst_axis_1e-16_ohm_m2": 22.3}, "ground_state": {"method": "r²SCAN", "program": "dft", "energy_above_hull_meV_per_atom": 60, "magnetic_order": "antiferromagnetic"}, "notes_on_the_results": {"notes": ["The plasma frequency is 2.34 eV along a, 2.30 along b and 2.16 along c, with a root mean square of 2.27. On their own k-mesh, these sums have 0.68 states per eV and atom at the Fermi level.", "The resistivity times λ is 21.3 × 10⁻¹⁶ Ω m² along b, 21.7 along a and 22.3 along c, with a harmonic mean of 21.7.", "The remaining notes are on the crystal's structure and ground state.", "In its magnetic order, a distortion strains the crystal by up to 1.1% and shifts atoms by up to 0.02 Å, which is averaged out in the structure that is given."]}, "run_times": {"this_property": ["r²SCAN single point with band energies, 13 runs (12 atoms, 500 k-points, spin-polarised): from 42 s to 62 s (both of those: bands at 320 k-points) on 16 vCPUs (AMD EPYC), summing to 11 min.", "BoltzTraP2, band interpolation and Boltzmann transport, 4 runs (12 atoms, 18 bands): from 5 s (134 irreducible k-points) to 31 s (2,426 irreducible k-points) on 4 vCPUs (AMD EPYC), summing to 50 s.", "Together these used 3.0 vCPU-hours."]}}